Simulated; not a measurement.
{"formula": "CoIr3", "space_group": "I4/mmm", "property": "surface energy and work function", "of": {"face": "(1 0 1)", "termination": "half a plane of Co, with Ir at 0.85 Å beneath it as cut"}, "method": {"name": "r²SCAN on a slab", "program": "dft", "known_error": "In our r²SCAN tests on four faces of Fe and Ni, work functions were 0.25 to 1.0 eV too low, and Fe's mean surface energy matched measurement; other magnets' are untested."}, "notes": ["The slab was started in the crystal's magnetic order, and no other was tried at the face.", "The surface stress is rough: in our test on one face of a metal, it went from 0.8 to 1.9 N/m with the mesh and the thickness.", "The moments are sizes, for each element's outermost atoms, however deep those lie. Each is within a sphere whose radius is about 0.4 of its atom's shortest bond, so a change in that bond at the face changes the value by that alone.", "The cut leaves half of one plane on each side, and a face that ends in a whole plane can have very different values.", "The cut breaks 37.5 Co–Ir (2.67 to 2.69 Å) and 25.0 Ir–Ir (2.67 to 2.69 Å) bonds per nm², for the two new faces together.", "The slab is bare and stoichiometric. A learned potential (PET-OMat) chose its cut and starting positions, from which r²SCAN relaxed it. A reconstruction may have been missed, and no other thickness was tried.", "The values leave out spin–orbit coupling.", "The remaining notes are on the crystal's structure and ground state.", "r²SCAN puts the magnetic metals Cr, Fe and Co too low in energy beside many of their compounds, so one that has been made can seem unstable, most of all where that element is among its competing phases.", "A non-collinear magnetic order, of which none was calculated, may be lower.", "r²SCAN can give a metal moments that are too large, or that the real one lacks, and can choose the wrong order."], "caution": "The crystal's structure or ground state is in some doubt; see the notes after the results.", "structure": {"cell": {"a": 3.804, "c": 7.494}, "sites": [["Co", "2a", 0, 0, 0], ["Ir", "2b", 0, 0, 0.5], ["Ir", "4d", 0, 0.5, 0.25]], "relaxed_in": "r²SCAN", "starting_structure": "a calculated one from the Alexandria database", "slab": {"atoms": 32, "thickness_A": 13.6, "surface_cell": {"a": 4.61, "b": 7.09, "gamma": 102.0}}}, "values": {"surface_energy_J_per_m2": 2.96, "work_function_eV": 4.79, "tensile_surface_stress_averaged_over_directions_N_per_m": 2.1, "outer_atoms_move_out_from_slab_middle_A": {"Co": -0.22}, "moment_within_spheres_of_topmost_atoms_μB": {"Co": 2.2}, "their_moment_within_spheres_in_the_crystal_μB": {"Co": 2.08}}, "ground_state": {"method": "r²SCAN", "program": "dft", "energy_above_hull_meV_per_atom": 3, "magnetic_order": "ferromagnetic"}, "notes_on_the_results": {"notes": ["Another cut of this face gives 2.97 J/m², as the mean of its two sides.", "The remaining notes are on the crystal's structure and ground state.", "Learned potentials relaxed some other structures of this formula and put them higher, and DFT didn't calculate them, so one may still be lower."]}, "run_times": {"this_property": ["The learned potential PET-OMat, first guess at the structure, which DFT may not use (4 atoms): 9 s on 4 vCPUs (AMD EPYC).", "The learned potential PET-OMat, screening and relaxations of candidate slabs, 3 runs (at most 96 atoms): from 25 s (1 face) to 86 s (13 faces) on 16 vCPUs (AMD EPYC), summing to 2.3 min.", "r²SCAN relaxation in a fixed cell (20 atoms, 56 k-points, spin-polarised, cell with vacuum, 5 steps): 41 s on 16 vCPUs (AMD EPYC).", "r²SCAN relaxation in a fixed cell (32 atoms, 48 k-points, spin-polarised, cell with vacuum, 5 steps): 10 s on one H100 GPU.", "r²SCAN single point, 3 runs (spin-polarised): from 3.0 min (4 atoms, 3,960 k-points) to 4.2 min (8 atoms, 1,920 k-points) on 4 vCPUs (Intel Xeon 6975P-C), summing to 11 min.", "r²SCAN single point (32 atoms, 96 k-points, spin-polarised, cell with vacuum): 8 s on one H100 GPU.", "r²SCAN relaxation in a fixed cell, 2 runs (100 k-points, spin-polarised, cell with vacuum): 58 s (12 atoms, 5 steps) and 3.2 min (16 atoms, 6 steps) on 16 vCPUs (Intel Xeon).", "r²SCAN single point, 2 runs (225 k-points, spin-polarised, cell with vacuum): 38 s (12 atoms) and 2.2 min (16 atoms) on 16 vCPUs (Intel Xeon).", "r²SCAN single point, 2 runs (4 atoms, spin-polarised): 2.0 min (4,050 k-points) and 2.2 min (4,500 k-points) on 4 vCPUs (Intel Xeon).", "Together these used 3.7 vCPU-hours and 18 s of an H100.", "These runs were for 4 cuts of its faces together."]}}